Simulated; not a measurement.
{"formula": "Zr3Fe", "space_group": "C2/m", "property": "altermagnetism and spin splitting", "method": {"name": "r²SCAN", "program": "dft", "known_error": "Its classing of a given order agreed with a second analysis for all 137 antiferromagnets in our tests, so it is as sure as the calculated order and structure."}, "notes": ["These values belong to the calculated collinear order, which may well not be the real one, and another order would have others.", "The remaining notes are on the crystal's structure and ground state.", "r²SCAN puts the magnetic metals Cr, Fe and Co too low in energy beside many of their compounds, so one that has been made can seem unstable, most of all where that element is among its competing phases.", "r²SCAN can give a metal moments that are too large, or that the real one lacks, and can choose the wrong order."], "caution": "The crystal's structure or ground state is in some doubt; see the notes after the results.", "values": {"is_altermagnet": false, "largest_spin_moment_within_a_sphere_μB": 1.71}, "structure": {"cell": {"a": 11.043, "b": 3.307, "c": 8.854, "beta": 91.85}, "sites": [["Zr", "4i", 0.0718, 0, 0.2599], ["Zr", "4i", 0.3594, 0, 0.4363], ["Zr", "4i", 0.3662, 0, 0.0535], ["Fe", "4i", 0.238, 0, 0.7635]], "relaxed_in": "r²SCAN", "starting_structure": "a measured one from the Crystallography Open Database"}, "ground_state": {"method": "r²SCAN", "program": "dft", "energy_above_hull_meV_per_atom": 77, "magnetic_order": "antiferromagnetic"}, "notes_on_the_results": {"notes": ["In the calculated order, spins are parallel out to 3.31 Å, and opposed in all of the Fe–Fe pairs at 4.50 Å and in none at 4.97 Å. The real crystal's pattern can be another.", "It isn't an altermagnet, since a translation takes one spin's atoms to the other's, which makes the two spins' bands the same at every k-point. None of the orders that were searched is one.", "The remaining notes are on the crystal's structure and ground state.", "The crystal's relaxation began in space group Cmcm with 8 atoms in the primitive cell, and didn't keep that symmetry.", "Against the structure on which the magnetic orders were first compared, the lowest one's relaxation strains the crystal by up to 1.6% and shifts atoms by up to 0.12 Å."]}}